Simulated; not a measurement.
{"formula": "TiFe2", "space_group": "P6_3/mmc", "property": "dilute substitutional solute", "of": {"solute": "Pd"}, "method": {"name": "r²SCAN supercell, relaxed in a fixed cell and corrected for its strain", "program": "dft", "known_error": "In pure non-magnetic metals, plain r²SCAN missed 22 measured heats of solution by 0.13 eV on average and up to 0.5, 32 changes of volume by 0.6 Å³ and up to 3.8, with transition metals' the worst, and 18 bindings with a vacancy by 0.07 eV and up to 0.2, and all three heats at saturation were 0.3 to 0.7 eV too high; no compound was checked; no magnet was checked in this functional."}, "notes": ["One atom of Pd took the place of one of Fe or Ti in a ferrimagnetic supercell of 96 atoms that repeats every 9.7 Å, and the atoms were relaxed in the fixed cell. Each of three unlike sites was calculated.", "An element's sites are numbered in the order in which the structure lists them.", "The remaining notes are on the crystal's structure and ground state.", "A real form can lie above another if it is made at high pressure or temperature. DFT can also misrank two forms, as r²SCAN puts rutile above anatase, and hcp Co above bcc.", "r²SCAN puts the magnetic metals Cr, Fe and Co too low in energy beside many of their compounds, so one that has been made can seem unstable, most of all where that element is among its competing phases.", "r²SCAN can give a metal moments that are too large, or that the real one lacks, and can choose the wrong order."], "structure": {"cell": {"a": 4.844, "c": 7.852}, "sites": [["Ti", "4f", "1/3", "2/3", 0.0604], ["Fe", "2a", 0, 0, 0], ["Fe", "6h", 0.8311, 0.6622, 0.25]], "relaxed_in": "r²SCAN", "starting_structure": "a measured one from the Crystallography Open Database"}, "values": {"replaces": "Fe", "site": ["Fe", "2a", 0, 0, 0], "heat_of_solution_from_its_element_eV": 0.02, "chemical_potential_of_the_replaced_atom_for_that_heat_from_its_element_eV": -0.18, "replaces_at_saturation": "Ti", "heat_of_solution_at_saturation_eV": 0.74, "change_of_volume_Å3_per_solute_atom": 5.0, "solute_moment_μB": 0.2}, "ground_state": {"method": "r²SCAN", "program": "dft", "energy_above_hull_meV_per_atom": 7, "magnetic_order": "ferrimagnetic"}, "notes_on_the_results": {"notes": ["Its heat of solution on Fe1 is 0.02 eV, counted from fcc Pd (space group Fm-3m, ferromagnetic in r²SCAN, unlike the real metal; the moments lower that metal by about 10 meV per Pd atom). That is for the growth of the host that favours the solute most, with a chemical potential, counted from the element at 0 K, of −0.18 eV for Fe, in equilibrium with solid TiFe from the Materials Project. The heat would be 0.04 eV on Fe2 and 0.08 eV on Ti, in the growth that favours each. So those differences needn't be site preferences. The Pd prefers the site of Fe1 to that of Ti by 0.40 eV where the host is grown poorest in Fe, and the site of Ti to that of Fe1 by 0.12 eV where it is poorest in Ti. At saturation the heat on Ti is 0.74 eV, with chemical potentials, counted from the elements at 0 K, of −0.67 eV for Pd and −0.63 eV for Ti, in equilibrium with elemental Fe and solid TiPd₃ from the Materials Project. The higher the heat at saturation, the less dissolves.", "With the Pd on Fe1, relaxing moves the nearest atoms: 6 Fe by 0.07 Å outwards; 6 Ti by 0.03 Å outwards. The Pd stays on the site, and as nearest neighbours has 6 Fe at 2.49 Å and 6 Ti at 2.86 Å. By the cell's stress and the host's bulk modulus, each atom of Pd would swell the crystal by 5.0 Å³, or 37% of a mean atom's volume. The Pd has a moment of 0.25 μB, along the host's. It changes the crystal's net moment by −2.22 μB.", "On Fe2 the Pd would change the volume by +5.5 Å³, has a moment of 0.23 μB along the host's, and has 6 Fe at 2.44 to 2.54 Å and 6 Ti at 2.87 Å. On Ti it would change the volume by −1.3 Å³, has a moment of 0.23 μB along the host's, and has 12 Fe at 2.81 to 2.86 Å and 4 Ti at 2.89 to 2.91 Å.", "No site between the atoms was calculated. Each cell was relaxed again after the Pd had been pushed 0.3 Å off its place, so that no symmetry could hold it. That gained no more than 0.02 eV. A lower form may still have been missed. Zero-point motion and the entropy of vibrations are left out.", "The remaining notes are on the crystal's structure and ground state.", "The crystal lies 7 meV per atom above another structure of this formula, one built by analogy in space group Fd-3m."]}, "run_times": {"this_property": ["Choice of a supercell: 2 s on 16 vCPUs (AMD EPYC).", "r²SCAN single point (12 atoms, 1,152 k-points, spin-polarised): 63 s on 4 vCPUs (Intel Xeon 6975P-C).", "r²SCAN single point, 11 runs (spin-polarised): from 19 s (12 atoms, 1,152 k-points) to 20 min (96 atoms, 144 k-points) on 16 vCPUs (Intel Xeon), summing to 70 min.", "r²SCAN relaxation in a fixed cell, 9 runs (96 atoms, 18 k-points, spin-polarised): from 2.4 min (4 steps) to 12 min (5 steps) on 16 vCPUs (Intel Xeon), summing to 60 min.", "Together these used 35 vCPU-hours.", "Its runs, timed or not, include those on the perfect crystal, but not any shared ones behind its elements' energies and its competing phases."]}}